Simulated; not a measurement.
{"title": "HCl splitting its H–Cl bond, from starts over HfF₄ and O, on amorphous HfO₂ with 6.7 F per nm², at site 2", "sort": "a cation's further halogenation", "process": "chemical etching, by neutral molecules or atoms in a vacuum, with no ions, light or solvent", "equation": "*HfF₄ + HCl(g) → *HfF₄–Cl + H (on 1 O), where Cl98 is shared with Hf79", "notation": "A star marks an atom that is bound to the rest of the solid, a dot a dangling bond, and (g) one molecule or atom in the gas. A cation is written with every halogen that touches it, shared ones included, and without its other anions, so that isn't its valence.", "surface": "amorphous HfO₂ with 6.7 F per nm². The values are those of this slab's site 2 alone, and a glass's other sites can differ widely, even with the same formula.", "molecules": ["HCl, hydrogen chloride"], "series": [{"series": "A molecule parts over two of the surface's atoms (the proton's relay: none; the surface: amorphous HfO₂ with 6.7 F per nm²; the site: 2; the cation's halogens: F₄; the atoms to which its halves are drawn: Hf and O)", "what_changes": "the etchant", "here": "HCl"}, {"series": "A molecule parts over two of the surface's atoms (the etchant: HCl; the proton's relay: none; the cation's halogens: F₄; the atoms to which its halves are drawn: a cation and O)", "what_changes": "the surface and its site", "here": "amorphous HfO₂ with 6.7 F per nm²; site 2, Hf and O"}], "method": {"slab": "The slab was cut from a glass that the learned potential PET-MAD-S 1.6 quenched from the melt, and that r²SCAN+rVV10 relaxed to zero stress. Its lower part is held, and carries three split water molecules. That potential placed the water, and annealed the slab, and r²SCAN+rVV10 then chose among several forms. The top's F atoms took the places of the hydroxyls from four split water molecules. For this record DFT relaxed all but the 49 held atoms of the slab's 97 (Hf₂₈H₆O₅₅F₈), in a periodic cell of 11.05 by 10.82 Å at 92° (1.19 nm²) that is 27.5 Å high.", "dft": "Plane-wave PAW DFT, with a cutoff of 570 eV (around which the plane waves fade out), the Γ point alone, Gaussian smearing of 0.01 eV and a dipole correction. Each gas is one molecule in a box, at the same cutoff. Structures were converged on r²SCAN+rVV10's own forces, to 0.03 eV/Å unless a doubt says otherwise, by our optimiser, in which a learned potential only chooses the next point. Each energy is then a single point with a search for lower electronic states, magnetic ones included. The values in HSE06-D3(BJ), rev-vdW-DF2, RPBE and ωB97M-V are such single points on r²SCAN+rVV10's structures, and not those methods' own minima or saddles. RPBE has no dispersion term, so can put a state that dispersion binds, as it does a large adsorbed molecule, far too high.", "search": "Paths were searched with the potential PET-MAD (PET-MAD-S 1.6, learned from r²SCAN without spin), with D3(BJ) added. From 4 choices of reacting atoms it relaxed 95 poses with the bonds half made, tried to climb from 9 of them to saddles, and drove the bonds from 10 other starts, and found 7 paths, repeats included. The choices were of these sorts: over two bonded atoms; over two atoms that aren't bonded. 3 of the lowest paths were then tried in DFT. The record gives one that runs downhill from the gas if there is one, and otherwise the lowest, preferring those without side reactions. Each saddle has a negative curvature in DFT, and was followed down on both sides. A lower path, or another reaction altogether, may exist. Any barrier between the gas and the path's start wasn't searched for in DFT. Beside those counts, a second search from 26 new starts, with another learned potential, offered DFT two further paths. The path that is given came from it.", "zero_point_terms": "They are harmonic, from the vibrations of 8 atoms at and around the reacting bonds, with all the others held.", "warnings": "The optimiser's points go through the program's interface for dynamics, which can warn of a trajectory's energy whenever the search jumps to an unrelated structure. A real change of electronic state at a given structure shows against its single point, and is then listed as a doubt."}, "known_errors": ["This sort of step hasn't been checked against measurements. Where 17 saddles from the same search were set against experiments, mostly for small molecules on silicon and metals, r²SCAN+rVV10's energy from the gas was off by 0.38 eV on average (70% of their mean size), and too low in 16.", "In a random 44 steps with a whole barrier, a harder search from another seed moved that by a mean 0.04 eV (3%), and lowered no highest saddle by over 0.05 eV, but in two it found only a barrier 0.3 or 0.5 eV (5 or 48%) higher. Of eight with a partial or stray path, it lowered one by 1.05 eV (75% of those barriers' mean). Of 11 with no barrier, it gave a saddle in one. ", "Energies are electronic ones, extrapolated to no smearing, with no zero-point, thermal or entropy terms and no spin–orbit coupling. They hold for this slab and coverage, and the slab's size wasn't varied for this case."], "doubts": ["This is one patch of 1.2 nm² of one glass, whose sites differ from each other and from other patches'.", "Some of these results are doubtful; see the notes after them."], "reacting_bonds": {"mechanism_searched": "The molecule's Cl goes to Hf. Its H is drawn towards O, but may end elsewhere.", "site_and_mechanism": "over two atoms that aren't bonded", "bonds_to_form": ["Hf74–Cl98"], "bonds_to_break": ["Cl98–H99"], "pairs_that_the_search_drew_together": ["O75–H99"]}, "outcome": "One saddle was found on the path. The reacting atom loses a halogen on the way, so the path doesn't end in the named product.", "values": [{"quantity": "barrier, for a later part of the step, on a path to another product", "definition": "The energy of the saddle less that of the path's start. Each method takes its own largest such value, among the sound states that it calculated, so in RPBE it's from the adsorbed complex to the saddle.", "eV": {"r²SCAN+rVV10": 0.44, "HSE06-D3(BJ)": 0.38, "rev-vdW-DF2": 0.37, "RPBE": 0.17, "ωB97M-V": 0.5}, "agreement": "The slab's 4 methods with dispersion span 0.13 eV, or 30% of r²SCAN+rVV10's value.", "zero_point_term_to_add_eV": {"r²SCAN+rVV10": -0.01}}, {"quantity": "saddle's energy from the gas, for a later part of the step, on a path to another product", "definition": "The energy of the saddle less that of the reactants apart. It's negative where the saddle lies below the gas's level.", "eV": {"r²SCAN+rVV10": -0.62, "HSE06-D3(BJ)": -0.73, "rev-vdW-DF2": -0.44, "RPBE": -0.01, "ωB97M-V": -0.58}, "agreement": "The slab's 4 methods with dispersion agree on the sign, and span 0.29 eV, or 47% of r²SCAN+rVV10's value.", "zero_point_term_to_add_eV": {"r²SCAN+rVV10": 0.15}}, {"quantity": "reverse barrier, for a part of the step, with further reactions", "definition": "The energy of the saddle less that of the path's end. It isn't that of the equation as written, since other bonds have changed too (in the path's end, Hf74–F77 parted).", "eV": {"r²SCAN+rVV10": 0.61, "HSE06-D3(BJ)": 0.58, "rev-vdW-DF2": 0.53, "RPBE": 0.49, "ωB97M-V": 0.59}, "agreement": "The slab's 4 methods with dispersion span 0.08 eV, or 13% of r²SCAN+rVV10's value.", "zero_point_term_to_add_eV": {"r²SCAN+rVV10": -0.01}}, {"quantity": "adsorption energy", "definition": "The energy of the adsorbed complex less that of the reactants apart. It's negative where the gas binds, before it reacts. Only places near the reacting sites were searched.", "eV": {"r²SCAN+rVV10": -0.71, "HSE06-D3(BJ)": -0.7, "rev-vdW-DF2": -0.58, "RPBE": -0.18, "ωB97M-V": -0.56}, "agreement": "The slab's 4 methods with dispersion agree on the sign, and span 0.15 eV, or 21% of r²SCAN+rVV10's value. RPBE, without dispersion, has the same sign as r²SCAN+rVV10.", "zero_point_term_to_add_eV": {"r²SCAN+rVV10": 0.05}}, {"quantity": "reaction energy, with further reactions", "definition": "The energy of the path's end less that of the reactants apart. It's negative where the step releases energy. The product is the minimum in which this path ends, and may not be the lowest. It isn't that of the equation as written, since other bonds have changed too (in the path's end, Hf74–F77 parted).", "eV": {"r²SCAN+rVV10": -1.24, "HSE06-D3(BJ)": -1.31, "rev-vdW-DF2": -0.97, "RPBE": -0.5, "ωB97M-V": -1.17}, "agreement": "The slab's 4 methods with dispersion agree on the sign, and span 0.34 eV, or 27% of r²SCAN+rVV10's value. RPBE, without dispersion, has the same sign as r²SCAN+rVV10.", "zero_point_term_to_add_eV": {"r²SCAN+rVV10": 0.16}}], "notes": ["The first search's path had its top at -0.62 eV from the reactants apart in r²SCAN+rVV10, and a saddle at which none of the step's bonds was clearly changing. So the search was repeated from another seed. That gave a path whose saddles and end reach -0.38 eV, and whose end, which may be no minimum or may have reacted further, lies at -0.40 eV. It was less sound or not clearly better, so this record gives the first. The first's end lies at -1.24 eV.", "No rate is given, since the barrier or the vibrations that were calculated don't support one."], "states": {"about": "All of these are r²SCAN+rVV10's, unless a key names another method. An atom's number is its place in the cell, and a bonded neighbour is any atom within about 1.3 times the sum of the covalent radii, which at a saddle can be a mere contact. Energies count from the surface before the step, with any arriving gas far away. An imaginary wavenumber is from DFT's curvature along a direction that the optimiser's model gave, so its size is a lower limit. Stiff vibrations are the harmonic ones above 1300 cm⁻¹, of the atoms around the reacting bonds alone. A slab's gap and edges are those of the whole thin slab at its k-points, surface states and underside included, so they aren't the material's own. Where a molecule has no bound empty level, its LUMO is a state of its box. The dipole is the whole cell's, and is positive where its positive end is on top.", "in_order": [{"state": "the surface before the step", "is": "a minimum", "bonded_neighbours_Å": {"Hf74": "O51 1.96, O66 2.03, O58 2.03, F82 2.16, F72 2.18, F95 2.25, F77 2.43", "O75": "Hf60 2.12, Hf64 2.15, Hf79 2.16"}, "bader_charges_e": {"Hf74": 2.78, "O75": -1.35}, "gap_eV": {"r²SCAN+rVV10": 4.34, "HSE06-D3(BJ)": 5.45}, "band_edges_from_the_vacuum_eV": {"r²SCAN+rVV10": {"highest_filled": -7.09, "lowest_empty": -2.74}, "HSE06-D3(BJ)": {"highest_filled": -7.78, "lowest_empty": -2.34}}, "dipole_e_Å": -0.4}, {"state": "the arriving gas", "is": "a molecule of HCl", "lengths_Å": {"Cl98–H99": 1.28}, "stiff_vibrations_per_cm": [2973], "bonded_neighbours_Å": {"Cl98": "H99 1.28", "H99": "Cl98 1.28"}, "bader_charges_e": {"Cl98": -0.29, "H99": 0.29}, "homo_lumo_gap_eV": {"r²SCAN+rVV10": 7.77, "HSE06-D3(BJ)": 8.29}}, {"state": "the adsorbed complex", "is": "a minimum off the path, the lowest that was found with the gas whole, which may lie at another site", "energy_eV": -0.71, "lengths_Å": {"Cl98–H99": 1.39, "Cl98–Hf74": 2.68, "H99–F77": 1.36}, "stiff_vibrations_per_cm": [1690], "bonded_neighbours_Å": {"Hf74": "O51 1.96, O66 2.04, O58 2.04, F72 2.19, F82 2.20, F95 2.22, Cl98 2.68", "F77": "Hf73 2.02", "Cl98": "H99 1.39, Hf74 2.68", "H99": "Cl98 1.39"}, "bader_charges_e": {"Hf74": 2.74, "F77": -0.75, "Cl98": -0.49, "H99": 0.51, "sum over the atoms from the gas": 0.02}, "gap_eV": {"r²SCAN+rVV10": 4.38, "HSE06-D3(BJ)": 5.48}, "dipole_e_Å": -0.49, "other_bonds_since_the_reactants": "Hf74–F77 parted"}, {"state": "the path's start", "is": "a minimum", "energy_eV": -1.06, "lengths_Å": {"Hf74–Cl98": 4.88, "Cl98–H99": 2.19, "O75–H99": 0.98}, "stiff_vibrations_per_cm": [3454], "bonded_neighbours_Å": {"Hf74": "O51 1.96, O66 2.03, O58 2.03, F95 2.16, F72 2.20, F82 2.20, F77 2.44", "O75": "H99 0.98, Hf60 2.22, Hf64 2.26, Hf79 2.35", "Cl98": "Hf79 2.68", "H99": "O75 0.98"}, "bader_charges_e": {"Hf74": 2.78, "O75": -1.34, "Cl98": -0.73, "H99": 0.62, "sum over the atoms from the gas": -0.11}, "gap_eV": {"r²SCAN+rVV10": 4.42, "HSE06-D3(BJ)": 5.44}, "dipole_e_Å": -0.64, "other_bonds_since_the_reactants": "Hf79–Cl98 formed"}, {"state": "the saddle", "is": "a saddle", "energy_eV": -0.62, "lengths_Å": {"Hf74–Cl98": 4.4, "Cl98–H99": 2.14, "O75–H99": 0.98}, "angles_deg": {"H99–Cl98–Hf74": 50}, "imaginary_wavenumber_per_cm": 83, "stiff_vibrations_per_cm": [3411], "bonded_neighbours_Å": {"Hf74": "F95 1.94, F82 2.34, F77 2.35, F72 2.36, O51 2.00, O66 2.03, O58 2.05", "O75": "H99 0.98, Hf60 2.21, Hf64 2.28, Hf79 2.38", "Cl98": "Hf79 2.49", "H99": "O75 0.98"}, "bader_charges_e": {"Hf74": 2.78, "O75": -1.35, "Cl98": -0.69, "H99": 0.62, "sum over the atoms from the gas": -0.07}, "gap_eV": {"r²SCAN+rVV10": 4.49, "HSE06-D3(BJ)": 5.53}, "dipole_e_Å": -0.86, "other_bonds_since_the_reactants": "Hf79–Cl98 formed, and Hf79–F95 parted"}, {"state": "the path's end", "is": "a minimum", "energy_eV": -1.24, "lengths_Å": {"Hf74–Cl98": 2.89, "Cl98–H99": 2.52, "O75–H99": 0.97}, "stiff_vibrations_per_cm": [3686], "bonded_neighbours_Å": {"Hf74": "F95 1.90, F72 2.22, F82 2.30, O66 2.03, O51 2.07, O58 2.09, Cl98 2.89", "O75": "H99 0.97, Hf60 2.18, Hf79 2.34, Hf64 2.44", "Cl98": "Hf79 2.49, Hf74 2.89", "H99": "O75 0.97"}, "bader_charges_e": {"Hf74": 2.77, "O75": -1.33, "Cl98": -0.68, "H99": 0.62, "sum over the atoms from the gas": -0.07}, "gap_eV": {"r²SCAN+rVV10": 4.61, "HSE06-D3(BJ)": 5.72}, "dipole_e_Å": -0.95, "other_bonds_since_the_reactants": "Hf79–Cl98 formed, and Hf74–F77 and Hf79–F95 parted"}]}, "structures": {"about": "Positions in Å of the reacting groups and the atoms that hold them, with the vacuum along +z. The minima and saddles are r²SCAN+rVV10's. The slab is periodic in its plane, so two bonded atoms may be printed a cell apart.", "the path's start": "O51 3.70 2.70 14.54; O58 4.46 0.10 14.53; Hf60 -0.36 1.09 13.99; Hf64 2.60 -0.85 14.69; O66 6.38 1.90 14.95; F72 5.25 3.52 16.74; Hf74 4.61 1.60 15.89; O75 1.52 1.08 15.15; F77 6.41 0.17 16.71; Hf79 1.86 3.40 15.25; F82 3.33 -0.06 16.58; F95 2.96 2.57 16.89; Cl98 -0.05 2.59 16.96; H99 1.25 1.05 16.09", "the saddle": "O51 3.68 2.71 14.69; O58 4.47 0.10 14.51; Hf60 -0.34 1.08 13.98; Hf64 2.61 -0.84 14.69; O66 6.47 1.91 14.98; F72 5.40 3.71 16.56; Hf74 4.72 1.54 15.94; O75 1.51 1.09 15.19; F77 6.42 0.11 16.68; Hf79 1.86 3.45 15.25; F82 3.32 -0.24 16.53; F95 3.68 2.16 17.46; Cl98 0.73 2.75 17.37; H99 1.32 1.08 16.15", "the path's end": "O51 3.67 2.75 14.59; O58 4.48 0.09 14.58; Hf60 -0.36 1.10 13.97; Hf64 2.62 -0.83 14.70; O66 6.45 1.81 15.07; F72 5.22 3.70 16.53; Hf74 4.66 1.61 16.01; O75 1.41 1.22 15.25; F77 7.02 -0.32 16.84; Hf79 1.90 3.50 15.14; F82 3.16 -0.04 16.54; F95 5.19 1.36 17.82; Cl98 2.52 2.89 17.47; H99 1.35 1.04 16.20"}, "notes_on_the_results": {"doubts": ["At the path's start Cl98–H99 parted already. No saddle was located for that, and one may lie higher.", "By the path's end, Hf74–F77 parted too. The search didn't ask for that, and the energies include it.", "One of the potential's lowest adsorbed complexes reacted as DFT relaxed it, by this step or another, so there may be a way with no barrier.", "At the saddle none of the step's own bonds is clearly forming or breaking: each is either well beyond a bond's length or little changed by the unstable mode, in which F95 moves most. So it's either a very loose saddle or that of another motion on the way, such as a group's turning. Values that rest on it are this path's, and a better path may lie lower."]}, "run_times": ["search for the step's paths with the learned potential PET-MAD and D3(BJ), 2 runs (99 atoms): 1,567 to 5,585 s each on 16 vCPUs (AMD EPYC).", "starts for a second search with the learned potential PET-MAD and D3(BJ), 2 runs (99 atoms): 423 to 432 s each on 8 vCPUs (AMD EPYC).", "searches for saddles and their ends with a learned potential, and not DFT, 2 runs (99 atoms): 36 to 60 s each on one shared H100.", "single points on a second search's paths with the learned potential PET-MAD and D3(BJ), 2 runs (99 atoms): 105 to 202 s each on 4 vCPUs (AMD EPYC, Intel Xeon).", "r²SCAN+rVV10 relaxation, with the learned potential PET-MAD choosing the steps, 9 runs (97 to 99 atoms): 46 to 231 s each on 16 vCPUs (AMD EPYC, Intel Xeon).", "r²SCAN+rVV10 single point, with a search for lower electronic states, 15 runs (97 to 99 atoms): 92 to 328 s each on 16 vCPUs (AMD EPYC, Intel Xeon).", "r²SCAN+rVV10 relaxation of a molecule in the DFT code, with the learned potential PET-MAD choosing the steps (2 atoms): 14 s on 8 vCPUs (AMD EPYC).", "r²SCAN+rVV10 single point of a molecule in the DFT code, with a search for lower electronic states (2 atoms): 14 s on 8 vCPUs (AMD EPYC).", "r²SCAN+rVV10 search for saddles and their ends in the DFT code, with the learned potential PET-MAD choosing the steps, 2 runs (99 atoms): 808 to 1,348 s each on 16 vCPUs (AMD EPYC).", "search for the lowest product with the learned potential PET-MAD and D3(BJ) (99 atoms): 336 s on 16 vCPUs (AMD EPYC).", "rev-vdW-DF2 single point of a molecule in the DFT code, with a search for lower electronic states (2 atoms): 11 s on 8 vCPUs (AMD EPYC).", "RPBE single point of a molecule in the DFT code, with a search for lower electronic states (2 atoms): 6 s on 8 vCPUs (AMD EPYC).", "HSE06-D3(BJ) single point of a molecule in the DFT code, with a search for lower electronic states (2 atoms): 11 s on 8 vCPUs (AMD EPYC).", "ωB97M-V single point of a molecule in the DFT code, with a search for lower electronic states (2 atoms): 27 s on 8 vCPUs (AMD EPYC).", "rev-vdW-DF2 single point, with a search for lower electronic states, 3 runs (97 to 99 atoms): 52 to 81 s each on 16 vCPUs (AMD EPYC).", "RPBE single point, with a search for lower electronic states, 3 runs (97 to 99 atoms): 40 to 74 s each on 16 vCPUs (AMD EPYC, Intel Xeon).", "HSE06-D3(BJ) single point, with a search for lower electronic states, 3 runs (97 to 99 atoms): 17 to 23 s each on one H200.", "ωB97M-V single point, with a search for lower electronic states, 3 runs (97 to 99 atoms): 41 to 51 s each on one H200.", "rev-vdW-DF2 single points on 3 structures in the DFT code, with a search for lower electronic states, 2 runs (99 atoms): 147 to 223 s each on 16 vCPUs (AMD EPYC).", "RPBE single points on 3 structures in the DFT code, with a search for lower electronic states, 2 runs (99 atoms): 151 to 189 s each on 16 vCPUs (AMD EPYC).", "HSE06-D3(BJ) single points on 3 structures in the DFT code, with a search for lower electronic states, 2 runs (99 atoms): 49 to 73 s each on one H200.", "ωB97M-V single points on 3 structures in the DFT code, with a search for lower electronic states, 2 runs (99 atoms): 123 to 149 s each on one H200.", "r²SCAN+rVV10 force constants by finite differences in the DFT code, 9 runs (97 to 99 atoms): 576 to 946 s each on 16 vCPUs (AMD EPYC 9755, Intel Xeon 6975P-C).", "r²SCAN+rVV10 force constants by finite differences in the DFT code (2 atoms): 23 s on 8 vCPUs (AMD EPYC)."]}